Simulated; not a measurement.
{"formula": "CaNb2O6", "space_group": "Pbcn", "property": "relaxed structure and ground state", "method": {"name": "PBE", "program": "VASP 6.6.1", "in_general": "The crystal is relaxed with density functional theory in VASP, a plane-wave PAW code, using PBE, a GGA functional, with spin. DFT starts from a learned potential's guess (PET-MAD or PET-OMat) where that lies near the starting structure, and from the starting structure too where the guess goes far. A few collinear magnetic orders are tried wherever a moment survives, and the relaxation keeps the starting symmetry unless such an order lowers it. All this is at 0 K, for perfectly ordered crystals, without zero-point energy, spin–orbit coupling, a Hubbard U or long-range dispersion forces. VASP gives the energies, forces and stresses, and our own optimiser moves the atoms and the cell, with the stress corrected for the finite cutoff."}, "values": {"volume_Å3_per_atom": 13.0, "density_g_per_cm3": 4.57, "formation_energy_eV_per_atom": -2.874, "band_gap_eV": 3.77, "least_direct_gap_eV": 3.83, "magnetic_order": "none"}, "structure": {"cell": {"a": 15.085, "b": 5.917, "c": 5.242}, "sites": [["Ca", "4c", 0, 0.2134, 0.25], ["Nb", "8d", 0.1655, 0.3163, 0.7106], ["O", "8d", 0.0876, 0.1078, 0.6025], ["O", "8d", 0.1021, 0.4251, 1.0076], ["O", "8d", 0.2439, 0.3572, 0.3867]], "relaxed_in": "PBE", "starting_structure": "a measured one from the Crystallography Open Database", "before_relaxation": {"space_group": "Pbcn", "cell": {"a": 14.926, "b": 5.752, "c": 5.204}, "sites": [["Ca", "4c", 0, 0.2244, 0.25], ["Nb", "8d", 0.1653, 0.3166, 0.7013], ["O", "8d", 0.0893, 0.0997, 0.596], ["O", "8d", 0.1003, 0.428, 0.9944], ["O", "8d", 0.2424, 0.3649, 0.3734]]}}, "measured": ["Measured at an unlisted temperature: a = 14.926 Å, b = 5.752 Å and c = 5.204 Å (Cummings and Simonsen, American Mineralogist 55, 90, 1970; COD 9000191). The relaxed volume is 4.7% larger. In the measured cell, the relaxed fractional coordinates put every atom within 0.09 Å of its measured place."], "notes_on_the_results": {"notes": ["Relaxed CaNb₂O₆: space group Pbcn, 36 atoms in the primitive cell, 13.00 Å³ per atom, 4.57 g/cm³", "Neighbours: Ca has 8 O (4 at 2.36, 2 at 2.44 and 2 at 2.96 Å). Nb has 6 O (5 at 1.80 to 2.09 and 1 at 2.45 Å) [NbO₆ octahedron, uneven bonds, angles 71 to 104°]. O1 has 1 Nb at 1.80 Å and 2 Ca at 2.36 and 2.44 Å. O2 has 2 Nb at 1.94 and 2.09 Å (115° apart) and 2 Ca at 2.36 and 2.96 Å. O3 has 3 Nb (1 at 1.94, 1 at 2.08 and 1 at 2.45 Å, the nearest two 136° apart). The shortest Nb–Nb distance is 3.41 Å, Ca–Nb 3.53 Å and Ca–Ca 3.64 Å.", "Formation energy: −2.874 eV per atom, from fcc Ca (space group Fm-3m), bcc Nb (space group Im-3m) and O₂ molecules.", "Magnetism: no moments survive from a start with parallel spins.", "Band gap (PBE): 3.77 eV, indirect, from a point near k = (0, 0, 0.33) to Γ. The least direct gap is 3.83 eV, at a point near k = (0, 0, 0.06). Here k is in the reciprocal axes of the conventional cell."]}, "run_times": {"this_calculation": ["VASP, PBE single point, 2 runs (36 atoms): 5.8 min (50 k-points) and 22 min (12 k-points, spin-polarised, light settings) on 32 vCPUs (AMD EPYC).", "The learned potential PET-OMat, finite-difference Hessian to precondition DFT's relaxation (36 atoms): 17 s on 4 vCPUs (AMD EPYC).", "VASP, PBE relaxation (36 atoms, 12 k-points, 5 steps): 11 min on 32 vCPUs (AMD EPYC).", "VASP, PBE single point with band energies (36 atoms, 24 k-points, bands at 59 k-points): 10 min on 32 vCPUs (AMD EPYC).", "Together these used 26 vCPU-hours."]}}